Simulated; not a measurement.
{"formula": "NbFe2", "space_group": "P6_3/mmc", "property": "relaxed structure and ground state", "method": {"name": "r²SCAN", "program": "dft", "in_general": "The crystal is relaxed with density functional theory in a plane-wave PAW code, using r²SCAN, a meta-GGA functional, with spin. DFT starts from a learned potential's guess (PET-MAD or PET-OMat) where that lies near the starting structure, and from the starting structure too where the guess goes far. A few collinear magnetic orders are tried wherever a moment survives, and the relaxation keeps the starting symmetry unless such an order lowers it. All this is at 0 K, for perfectly ordered crystals, without zero-point energy, spin–orbit coupling, a Hubbard U or long-range dispersion forces.", "caveats": ["In our tests r²SCAN made most magnetic metals' net moments too large, a few by over half. A weak moment can be several times too large, and even a large one may not be real.", "r²SCAN puts the magnetic metals Cr, Fe and Co too low in energy beside many of their compounds, so one that has been made can seem unstable, most of all where that element is among its competing phases. In our tests, the formation energies of CoSb, Co₂P, Zr₂Co, HfCo₂, FeGe, FeSi and Cr₃Si lay about 0.1 to 0.2 eV per atom above measured ones, but those of Pt's alloys with Cr or Fe (CrPt₃, FePt, FePt₃ and Fe₃Pt) lay about as far below."]}, "notes": ["r²SCAN puts the magnetic metals Cr, Fe and Co too low in energy beside many of their compounds, so one that has been made can seem unstable, most of all where that element is among its competing phases. In our tests, the formation energies of CoSb, Co₂P, Zr₂Co, HfCo₂, FeGe, FeSi and Cr₃Si lay about 0.1 to 0.2 eV per atom above measured ones, but those of Pt's alloys with Cr or Fe (CrPt₃, FePt, FePt₃ and Fe₃Pt) lay about as far below.", "In our tests r²SCAN made most magnetic metals' net moments too large, a few by over half. A weak moment can be several times too large, and even a large one may not be real."], "structure": {"cell": {"a": 4.889, "c": 7.955}, "sites": [["Nb", "4f", "1/3", "2/3", 0.0569], ["Fe", "2a", 0, 0, 0], ["Fe", "6h", 0.8311, 0.6622, 0.25]], "relaxed_in": "r²SCAN", "starting_structure": "a calculated one from the Materials Project", "before_relaxation": {"space_group": "P6_3/mmc", "cell": {"a": 4.777, "c": 8.078}, "sites": [["Nb", "4f", "1/3", "2/3", 0.0669], ["Fe", "2a", 0, 0, 0], ["Fe", "6h", 0.8297, 0.6594, 0.25]]}}, "values": {"volume_Å3_per_atom": 13.72, "density_g_per_cm3": 8.25, "formation_energy_eV_per_atom": -0.024, "cohesive_energy_eV_per_atom": 5.28, "band_gap_eV": 0.0, "magnetic_order": "ferromagnetic", "net_spin_moment_μB_per_formula_unit": 4.44, "largest_atomic_spin_moment_μB": 2.61}, "notes_on_the_results": {"notes": ["Relaxed NbFe₂: space group P6_3/mmc, 12 atoms in the primitive cell, 13.72 Å³ per atom, 8.25 g/cm³", "Neighbours: Nb has 12 Fe (3 at 2.81, 3 at 2.86 and 6 at 2.89 Å) and 4 Nb (3 at 2.96 and 1 at 3.07 Å). Fe1 has 6 Fe at 2.45 Å and 6 Nb at 2.86 Å [icosahedron]. Fe2 has 6 Fe (2 at 2.41, 2 at 2.45 and 2 at 2.48 Å) and 6 Nb (2 at 2.81 and 4 at 2.89 Å) [icosahedron].", "Formation energy: −0.024 eV per atom, from bcc Nb (space group Im-3m) and ferromagnetic bcc Fe (space group Im-3m).", "Cohesive energy: 5.28 eV per atom, from free atoms. The elements' own are Nb 6.43, Fe 4.67. The calculated values leave out spin–orbit coupling, which lowers the cohesive energy of this crystal by 0.07 eV per atom, to 5.21. That estimate has only the changes in the elements' own cohesive energies.", "Magnetism: ferromagnetic, with a net moment of 4.44 μB per formula unit (μ₀M = 1.257 T). The moments within atomic spheres, whose radii are about 0.4 of each atom's shortest bond and so grow with it, are Nb −0.28, Fe1 2.61, Fe2 2.54 μB. The opposed moments on Nb are too small to count in the order's name, and over 0.5 μB they would make it ferrimagnetic.", "This is the lowest state found from ten collinear starts. On the structure relaxed from parallel spins, rougher runs with fewer k-points give the states these energies in meV per Fe, by the share of pairs that are opposed: parallel, 0; 2/3 of Fe2–Fe2 at 2.41 Å and none of Fe1–Fe2 at 2.45 Å, +33; none of Fe2–Fe2 at 2.41 Å and half of Fe1–Fe2 at 2.45 Å, +38. With each relaxed and with the full k-points, the best other state lies 25 meV per Fe higher. The list leaves out further states, from +54 up.", "Band gap (r²SCAN): none, so it is a metal. The density of states at the Fermi level, averaged over about 0.1 eV, is 0.88 per eV per atom. Its spin polarisation is 44%, in favour of the majority spin."]}, "run_times": {"this_calculation": ["r²SCAN single point, 7 runs (12 atoms): from 7 s (245 k-points, light settings) to 30 s (245 k-points, spin-polarised, light settings) on 4 vCPUs, summing to 1.8 min.", "r²SCAN single point, 7 runs (spin-polarised): from 10 s (24 atoms, 160 k-points, light settings) to 37 s (24 atoms, 350 k-points) on 16 vCPUs, summing to 2.5 min.", "r²SCAN relaxation, 3 runs (spin-polarised): from 15 s (12 atoms, 320 k-points, 6 steps) to 74 s (24 atoms, 128 k-points, 7 steps) on 16 vCPUs, summing to 2.0 min.", "r²SCAN single point with band energies (12 atoms, 700 k-points, bands at 138 k-points, spin-polarised): 38 s on 16 vCPUs (Intel Xeon).", "Together these used 89 vCPU-minutes."]}}